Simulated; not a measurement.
{"formula": "TiCu3Au4", "space_group": "Pmma", "property": "relaxed structure and formation energy", "method": {"name": "r²SCAN", "program": "our DFT code", "known_error": "On alloys and other crystals with few anions or none in our tests, it missed measured formation enthalpies by 0.05 eV per atom and volumes by 1.5% on average. Its competing phases and elements may have used any of our builds. Put on one zero, their energies agreed within 0.13 meV per atom in nine of ten, but about one magnetic run in fifty ended in another state."}, "notes": ["A learned potential took the relaxation's first steps, and DFT finished it. No distortion of lower symmetry was looked for, except any that an order of spins or orbitals brings, so the crystal may be unstable against one.", "The values with spin–orbit coupling rest on a further run, with no atom moved. All the others leave it out. In our tests on six compounds, our DFT code and VASP differed by 0.01 eV per atom on average in the coupling's effect on the formation energy.", "The hull is built from a list of measured and predicted phases of these elements, in the same method. Most of those were relaxed by a learned potential and then loosely by DFT, which in a few left the potential's cell as it was.", "In our tests the cohesive energies of 22 transition metals missed by 0.4 eV per atom on average, and a compound carries its elements' errors in proportion.", "The states at the Fermi level are averaged over about 0.1 eV.", "A label such as Cu1 counts that element's sites, in the structure's order.", "The formation energy is relative to ω-Ti (lower in r²SCAN than its usual form), fcc Cu and fcc Au.", "Our list of phases has no other structure of this formula, so none was compared."], "structure": {"cell": {"a": 9.08, "b": 5.726, "c": 4.638}, "sites": [["Ti", "2a", 0, 0, 0], ["Cu", "2b", 0, 0.5, 0], ["Cu", "2e", 0.25, 0, 0.383], ["Cu", "2f", 0.25, 0.5, 0.389], ["Au", "4h", 0, 0.2545, 0.5], ["Au", "4k", 0.25, 0.2541, 0.8961]], "relaxed_in": "r²SCAN", "before_relaxation": {"source": "a calculated one from the Alexandria database", "space_group": "Pmma", "cell": {"a": 9.176, "b": 5.769, "c": 4.711}, "sites": [["Ti", "2a", 0, 0, 0], ["Cu", "2b", 0, 0.5, 0], ["Cu", "2e", 0.25, 0, 0.3773], ["Cu", "2f", 0.25, 0.5, 0.3833], ["Au", "4h", 0, 0.2538, 0.5], ["Au", "4k", 0.25, 0.2533, 0.8908]]}}, "values": {"formation_energy_eV_per_atom": -0.16, "energy_above_hull_meV_per_atom": 55, "cohesive_energy_eV_per_atom": 3.92, "band_gap_eV": 0.0, "states_at_fermi_level_per_eV_per_atom": 0.49, "unenhanced_sommerfeld_coefficient_mJ_per_K2_per_mol_of_atoms": 1.16, "density_g_per_cm3": 14.14, "volume_Å3_per_atom": 15.07, "magnetic_order": "none", "formation_energy_with_spin_orbit_eV_per_atom": -0.183, "band_gap_with_spin_orbit_eV": 0.0, "states_at_fermi_level_with_spin_orbit_per_eV_per_atom": 0.49, "dimensions_of_bonding": 3, "is_polar": false, "nearest_neighbours_Å": {"Cu–Au": 2.68, "Ti–Au": 2.74}, "neighbours": {"Ti": "8 Au at 2.74 Å and 4 Cu (2 at 2.86 and 2 at 2.88 Å) [cuboctahedron]", "Cu1": "8 Au at 2.71 Å, 2 Ti at 2.86 Å and 2 Cu at 2.90 Å [cuboctahedron]", "Cu2": "8 Au (2 at 2.69, 4 at 2.75 and 2 at 2.79 Å), 2 Cu at 2.86 Å and 2 Ti at 2.88 Å [anticuboctahedron]", "Cu3": "8 Au (2 at 2.68, 4 at 2.72 and 2 at 2.74 Å) and 4 Cu (2 at 2.86 and 2 at 2.90 Å) [anticuboctahedron]", "Au1": "6 Cu (2 at 2.71, 2 at 2.72 and 2 at 2.75 Å), 2 Ti at 2.74 Å and 4 Au (1 at 2.81 and 3 at 2.92 Å) [cuboctahedron]", "Au2": "6 Cu at 2.68 to 2.79 Å, 2 Ti at 2.74 Å and 4 Au (1 at 2.82, 1 at 2.91 and 2 at 2.92 Å) [anticuboctahedron]"}, "lowest_mixture_of_other_formulas": [{"formula": "CuAu", "space_group": "P4/mmm", "share_of_atoms": 0.375, "formation_energy_eV_per_atom": -0.055, "structure_is_from": "the Materials Project"}, {"formula": "TiAu2", "space_group": "Cmcm", "share_of_atoms": 0.375, "formation_energy_eV_per_atom": -0.489, "structure_is_from": "our own calculations"}, {"formula": "Cu3Au", "space_group": "Pm-3m", "share_of_atoms": 0.25, "formation_energy_eV_per_atom": -0.041, "structure_is_from": "the Materials Project"}], "energy_above_that_mixture_meV_per_atom": 55}, "notes_on_the_results": {"notes": ["Weak moments appear on a coarse mesh of k-points, but not on the finest."]}, "run_times": {"relaxation_and_ground_state": ["The learned potential PET-MAD, first guess at the structure, which DFT may not use (16 atoms): 11 s on 4 vCPUs (Intel Xeon).", "Our DFT code, r²SCAN single point, 4 runs (16 atoms): from 17 s (36 k-points, spin-polarised) to 58 s (120 k-points, spin-polarised, light settings) on 4 vCPUs (Intel Xeon), summing to 2.3 min.", "Our DFT code, r²SCAN single point, 19 runs: from 12 s (16 atoms, 128 k-points, spin-polarised, light settings) to 74 s (16 atoms, 378 k-points, spin-polarised) on 16 vCPUs, summing to 12 min.", "Our DFT code, r²SCAN relaxation (16 atoms, 180 k-points, spin-polarised, 5 steps): 32 s on 16 vCPUs (AMD EPYC).", "Our DFT code, r²SCAN single point with band energies (16 atoms, 180 k-points, bands at 170 k-points): 26 s on 16 vCPUs (Intel Xeon).", "Our DFT code, r²SCAN single point with density of states (16 atoms, 108 k-points, 864-point k-mesh for the density of states): 12 s on 16 vCPUs (AMD EPYC).", "Our DFT code, r²SCAN+SOC single point with density of states (16 atoms, 108 k-points, 864-point k-mesh for the density of states): 85 s on 16 vCPUs (Intel Xeon).", "Together these used 4.0 vCPU-hours."]}}